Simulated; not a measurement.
{"formula": "Fe2Rh3Ir3", "space_group": "Pmmm", "property": "magnetic moments under pressure", "method": {"name": "r²SCAN, from cells of slightly less and more volume with the shape and atoms relaxed, at 0 K", "program": "dft", "known_error": "In our tests of r²SCAN on three strongly magnetic metals, the net moment's fall with pressure was within 12% of the measured one in two of them, but three times too small in YFe₂, and in 29 crystals whose d ln m/d ln V was 1 or more, another meta-GGA found no magnetic order in half, and typically differed by a factor of two in the rest."}, "notes": ["The values leave out spin–orbit coupling.", "The remaining notes are on the crystal's structure and ground state.", "r²SCAN puts the magnetic metals Cr, Fe and Co too low in energy beside many of their compounds, so one that has been made can seem unstable, most of all where that element is among its competing phases.", "r²SCAN can give a metal moments that are too large, or that the real one lacks, and can choose the wrong order."], "structure": {"cell": {"a": 3.782, "b": 3.797, "c": 7.576}, "sites": [["Fe", "2q", 0, 0, 0.2496], ["Rh", "1e", 0, 0.5, 0], ["Rh", "2t", 0.5, 0.5, 0.2493], ["Ir", "1b", 0.5, 0, 0], ["Ir", "1d", 0.5, 0, 0.5], ["Ir", "1g", 0, 0.5, 0.5]], "relaxed_in": "r²SCAN", "starting_structure": "a calculated one from the Alexandria database"}, "values": {"log_moment_slope_with_log_volume": 0.68, "hydrostatic_bulk_modulus_GPa": 274}, "ground_state": {"method": "r²SCAN", "program": "dft", "energy_above_hull_meV_per_atom": 31, "magnetic_order": "antiferromagnetic"}, "notes_on_the_results": {"notes": ["With 2% less and more volume (steps of 0.02 in ln V), and the shape and atoms relaxed, in the same magnetic order, the pressure changes by +5.75 and −5.22 GPa, which is a bulk modulus of 274 GPa. Each 1% of volume changes a by 0.33%, b by 0.32% and c by 0.36%.", "The integral of the spin density's size, which is 0.93 μB per atom, changes by −1.41% when squeezed and by +1.32% when stretched, so d ln m/d ln V is 0.68."]}, "run_times": {"this_property": ["r²SCAN relaxation in a fixed cell, 6 runs (16 atoms, 400 k-points, spin-polarised): from 35 s (2 steps) to 64 s (1 step) on 16 vCPUs (Intel Xeon), summing to 5.2 min."]}}